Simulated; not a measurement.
{"formula": "LaAg2Zn5", "space_group": "Immm", "property": "relaxed structure and formation energy", "method": {"name": "r²SCAN", "program": "dft", "known_error": "On alloys and other crystals with few anions or none in our tests, it missed measured formation enthalpies by 0.05 eV per atom and volumes by 1.5% on average. Its competing phases and elements may have used any of our builds. Put on one zero, their energies agreed within 0.13 meV per atom in nine of ten, but about one magnetic run in fifty ended in another state."}, "notes": ["A learned potential took the relaxation's first steps, and DFT finished it. No distortion of lower symmetry was looked for, except any that an order of spins or orbitals brings, so the crystal may be unstable against one.", "The hull is built from a list of measured and predicted phases of these elements, in the same method. Most of those were relaxed by a learned potential and then loosely by DFT, which in a few left the potential's cell as it was.", "In our tests the cohesive energies of 22 transition metals missed by 0.4 eV per atom on average, and a compound carries its elements' errors in proportion.", "The states at the Fermi level are averaged over about 0.1 eV.", "A label such as Zn1 counts that element's sites, in the structure's order.", "The formation energy is relative to double hcp La, fcc Ag and hcp Zn.", "Our list of phases has no other structure of this formula, so none was compared."], "values": {"formation_energy_eV_per_atom": -0.184, "energy_above_hull_meV_per_atom": 88, "cohesive_energy_eV_per_atom": 2.31, "band_gap_eV": 0.0, "states_at_fermi_level_per_eV_per_atom": 0.46, "unenhanced_sommerfeld_coefficient_mJ_per_K2_per_mol_of_atoms": 1.07, "density_g_per_cm3": 7.53, "volume_Å3_per_atom": 18.78, "magnetic_order": "none", "dimensions_of_bonding": 3, "is_polar": false, "nearest_neighbours_Å": {"Ag–Zn": 2.54, "La–Ag": 3.3}, "neighbours": {"La": "4 Ag at 3.30 Å and 10 Zn (8 at 3.33 and 2 at 3.55 Å)", "Ag": "7 Zn (1 at 2.54, 2 at 2.57 and 4 at 2.73 Å) and 2 La at 3.30 Å", "Zn1": "2 Ag at 2.54 Å, 8 Zn at 2.78 Å and 2 La at 3.55 Å [cuboctahedron]", "Zn2": "3 Ag (1 at 2.57 and 2 at 2.73 Å), 4 Zn (1 at 2.60, 1 at 2.65 and 2 at 2.78 Å) and 2 La at 3.33 Å"}, "lowest_mixture_of_other_formulas": [{"formula": "La2Ag2Zn15", "space_group": "R-3m", "share_of_atoms": 0.779, "formation_energy_eV_per_atom": -0.282, "structure_is_from": "Alexandria"}, {"formula": "La14Ag51", "space_group": "P-6", "share_of_atoms": 0.188, "formation_energy_eV_per_atom": -0.253, "structure_is_from": "the Materials Project"}, {"formula": "LaAg8Zn4", "space_group": "I4/mmm", "share_of_atoms": 0.034, "formation_energy_eV_per_atom": -0.158, "structure_is_from": "OQMD"}], "energy_above_that_mixture_meV_per_atom": 88}, "structure": {"cell": {"a": 4.137, "b": 7.104, "c": 10.225}, "sites": [["La", "2a", 0, 0, 0], ["Ag", "4j", 0.5, 0, 0.2512], ["Zn", "2d", 0.5, 0, 0.5], ["Zn", "8l", 0, 0.1828, 0.3706]], "relaxed_in": "r²SCAN", "before_relaxation": {"source": "a calculated one from the Alexandria database", "space_group": "Immm", "cell": {"a": 4.142, "b": 7.24, "c": 10.349}, "sites": [["La", "2a", 0, 0, 0], ["Ag", "4j", 0.5, 0, 0.25], ["Zn", "2d", 0.5, 0, 0.5], ["Zn", "8l", 0, 0.1854, 0.3706]]}}, "notes_on_the_results": {"notes": ["No lower state came from starting with parallel spins."]}, "run_times": {"relaxation_and_ground_state": ["The learned potential PET-MAD, first guess at the structure, which DFT may not use (8 atoms): 17 s on 4 vCPUs (AMD EPYC).", "r²SCAN single point, 5 runs (8 atoms): from 15 s (288 k-points, light settings) to 20 s (576 k-points) on 4 vCPUs (Intel Xeon), summing to 92 s.", "r²SCAN relaxation, 2 runs (8 atoms): 7 s (576 k-points, 4 steps) and 14 s (288 k-points, 5 steps) on 16 vCPUs.", "r²SCAN single point with band energies (8 atoms, 288 k-points, bands at 244 k-points): 9 s on 16 vCPUs (AMD EPYC).", "Together these used 15 vCPU-minutes."]}}